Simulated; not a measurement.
{"formula": "Zr3NiRh2Ga3", "space_group": "P-62m", "property": "optical response and colour of a metal", "method": {"name": "r²SCAN", "program": "dft", "known_error": "In our tests on 21 metals, its reflectance near 633 nm missed the measured one by 4 percentage points in the median, but by 19 to 28 in copper, TiN and AuAl₂, and in an earlier test by 38 in VN."}, "notes": ["The spectrum is that of independent particles, without local fields or spin–orbit coupling. The free electrons' damping isn't calculated, but taken as 0.1 eV. The transitions between bands are smeared by 0.1 eV, and their lifetimes, which would smooth peaks and dips, are left out.", "A reflectance is a flat surface's at normal incidence, and the colour is that of its mirror reflection in daylight. They and ε are means over polarisations. The film is free-standing and has that mean ε, and the sunlight is AM1.5G. The sphere is far smaller than the wavelength, and a value for a range is a mean over photon energy. The dip is the lowest clear local minimum from 390 to 750 nm, and its place is only rough.", "The lowest plasmon is taken as the first energy at which ε₁ rises through zero with an ε₂ under 2, or under 5 if that zero is sharp. The strongest peak of energy loss can lie far higher. Over 8 eV ε₁ often grazes zero, so the plasmon can be many eV wide, and another zero could have counted. Its energy hasn't been tested against measurement."], "structure": {"cell": {"a": 7.093, "c": 3.403}, "sites": [["Zr", "3f", 0.399, 0, 0], ["Ni", "1a", 0, 0, 0], ["Rh", "2d", "1/3", "2/3", 0.5], ["Ga", "3g", 0.7456, 0, 0.5]], "relaxed_in": "r²SCAN", "starting_structure": "a calculated one from the Open Quantum Materials Database"}, "values": {"unscreened_plasma_energy_of_free_electrons_eV": 3.31, "least_unscreened_plasma_energy_over_polarisations_eV": 1.73, "polarisation_of_plasmon_and_onset": "along c", "lowest_plasmon_eV": 16.29, "interband_onset_eV": null, "reflectance_percent": {"450 nm": 53, "550 nm": 54, "633 nm": 55, "650 nm": 54}, "permittivity_at_633_nm": {"ε1": 9.3, "ε2": 27}, "dip_in_reflectance": {"wavelength_nm": 690, "reflectance_percent": 53}, "interband_ε2": {"0.5 eV": 42, "0.75 eV": 17, "1 eV": 24, "1.25 eV": 32, "1.5 eV": 30, "2 eV": 27, "3 eV": 16, "5 eV": 12}, "colour_CIELAB": {"L*": 79, "a*": -2, "b*": 1, "C*": 2}, "sunlight_absorbed_by_an_opaque_piece_percent": 44, "daylight_through_a_10_nm_film_percent": 17, "width_of_hyperbolic_range_eV": 0.05, "absorption_of_a_small_sphere_in_water_um2_per_um3": {"400 to 700 nm": 11, "700 to 1350 nm": 4.0}, "mean_interband_ε2_from_800_to_2500_nm": 27}, "ground_state": {"method": "r²SCAN", "program": "dft", "energy_above_hull_meV_per_atom": 0, "magnetic_order": "none"}, "notes_on_the_results": {"notes": ["The free electrons' plasma energy is 3.31 eV (1.7 across c and 5.2 along c). The plasmon is given for light polarised along c, where the crystal conducts best. That polarisation's ε₁ first rises through zero at 0.97 eV, but with an ε₂ of 16 that is too damped to count as a plasmon. The lowest zero that is sharp, or has little loss, is the plasmon at 16.29 eV.", "Up to 8 eV, the mean ε₂ of the transitions between bands has a local peak of 31 at 1.3 eV. For light polarised along c, the ε₂ of the transitions between bands is already over 1 at 0.3 eV, the lowest energy that is looked at, so no onset is given. A clear window, in which it stays under 1 just above the plasmon, is looked for only where the plasmon lies under 5 eV.", "The absorption of a small sphere of it in water has no strong, clear peak between 0.5 and 5 eV, but rises to 44 μm² per μm³ by 5 eV. The sphere's plasmon needs ε₁ near −3.5 and a small ε₂.", "From 0.80 eV to 0.85 eV the crystal is hyperbolic: ε₁ is negative for one polarisation and positive for another, and in both larger in size than ε₂. The loss matters least at 0.84 eV, where ε is 25 + 22i across c and −15 + 12i along c. Its lower end is set by the positive ε₁, and just beyond it ε is 22 + 22i across c. Its upper end is set by the negative ε₁, and just beyond it ε is −12 + 13i along c."]}, "run_times": {"this_property": ["r²SCAN single point with independent-particle optics (9 atoms, 468 k-points, 75 empty bands, k·p interpolation between the k-points): 49 min on 4 vCPUs (AMD EPYC)."]}}